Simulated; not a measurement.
{"formula": "Cs2RbYF6", "space_group": "Fm-3m", "property": "infrared spectrum", "method": {"name": "r²SCAN, from the harmonic vibrations at Γ and the Born charges", "program": "dft", "known_error": "In our tests of r²SCAN on 200 measured infrared and Raman lines of 41 crystals, half of the frequencies were within 1.6% and nine in ten within 7%, soft ones worst, but no intensity was compared with a measurement."}, "notes": ["By symmetry, the optical modes are A1g + Eg + 2T2g, seen in Raman spectra alone; 4T1u, seen in infrared spectra alone; and T1g + T2u, seen in neither.", "Only a few kinds of bond are examined in naming a mode's motion, so it may also stretch others.", "The lines are at their harmonic, transverse frequencies, and a negative one is imaginary. Stability away from Γ wasn't calculated. Intensities are areas, averaged over directions and for a mole of the formula as it's written. A relative one has the largest as 100, and is null where symmetry forbids the line. Only the main shares of the kinetic energy are given.", "The remaining notes are on the crystal's structure and ground state.", "A real form can lie above another if it is made at high pressure or temperature. DFT can also misrank two forms, as r²SCAN puts rutile above anatase, and hcp Co above bcc.", "The gap of a halide in r²SCAN is typically 25 to 35% too narrow, by our tests."], "caution": "Some of these results are doubtful; see the notes after them.", "structure": {"cell": {"a": 9.652}, "sites": [["Cs", "8c", 0.25, 0.25, 0.25], ["Rb", "4a", 0, 0, 0], ["Y", "4b", 0.5, 0.5, 0.5], ["F", "24e", 0.2758, 0, 0]], "relaxed_in": "r²SCAN", "starting_structure": "a measured one from the Crystallography Open Database"}, "values": {"infrared_active_lines": 4, "strongest_line_cm-1": null, "as_calculated_for_the_unstable_structure": {"strongest_line_cm-1": 410, "its_intensity_km_per_mol": 1272, "total_intensity_km_per_mol": 1988, "highest_polar_longitudinal_frequency_cm-1": 468, "lines": [{"frequency_cm-1": -72, "symmetry": "T1g", "relative_intensity": null, "raman_active": false, "kinetic_energy": "F 100%", "motion": "turns YF₆ groups"}, {"frequency_cm-1": 27, "symmetry": "T1u", "relative_intensity": 26, "raman_active": false, "kinetic_energy": "Cs 47%, F 39%"}, {"frequency_cm-1": 32, "symmetry": "T2g", "relative_intensity": null, "raman_active": true, "kinetic_energy": "Cs 97%"}, {"frequency_cm-1": 61, "symmetry": "T2u", "relative_intensity": null, "raman_active": false, "kinetic_energy": "F 100%", "motion": "bends YF₆ groups"}, {"frequency_cm-1": 108, "symmetry": "T1u", "relative_intensity": 22, "raman_active": false, "kinetic_energy": "Rb 64%, F 32%"}, {"frequency_cm-1": 169, "symmetry": "T2g", "relative_intensity": null, "raman_active": true, "kinetic_energy": "F 97%", "motion": "bends YF₆ groups"}, {"frequency_cm-1": 182, "symmetry": "T1u", "relative_intensity": 9, "raman_active": false, "kinetic_energy": "Y 51%, F 32%, Rb 16%", "motion": "bends YF₆ groups"}, {"frequency_cm-1": 399, "symmetry": "Eg", "relative_intensity": null, "raman_active": true, "kinetic_energy": "F 100%", "motion": "stretches Y–F antisymmetrically"}, {"frequency_cm-1": 410, "symmetry": "T1u", "relative_intensity": 100, "raman_active": false, "kinetic_energy": "F 76%, Y 23%", "motion": "stretches Y–F antisymmetrically"}, {"frequency_cm-1": 492, "symmetry": "A1g", "relative_intensity": null, "raman_active": true, "kinetic_energy": "F 100%", "motion": "stretches Y–F symmetrically"}]}}, "ground_state": {"method": "r²SCAN", "program": "dft", "energy_above_hull_meV_per_atom": 11, "magnetic_order": "none"}, "notes_on_the_results": {"notes": ["No line or strength counts as a value, since the structure is unstable.", "The Born charges, as means over directions and each element's atoms, are 1.28 for Cs, 1.28 for Rb, 3.42 for Y and −1.21 for F. A line's dipole needn't follow from the mean Born charges, since their principal values run from −1.72 to −0.95 for F. A flat surface's strongest phonon polariton, at which the permittivity is −1, lies at 449 cm⁻¹.", "An imaginary frequency means that in r²SCAN the crystal would distort along that vibration. Moving the atoms along the vibration at 72i cm⁻¹ would lower the space group to I4/m, R-3 or C2/m, or further, depending on how its components are combined.", "The polar mode at 27 cm⁻¹ is so soft that a small error in the forces would move it far.", "The remaining notes are on the crystal's structure and ground state.", "The crystal lies 11 meV per atom above another structure of this formula, one from Alexandria in space group P-1."]}, "run_times": {"this_property": ["r²SCAN DFPT Γ-point phonons, permittivity and Born charges with their ground state (10 atoms, 4×4×4 k-mesh, further k-points of its own for the field's response): 17 s on 16 vCPUs (AMD EPYC)."]}}